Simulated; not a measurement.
{"formula": "Tl2PaTaO6", "space_group": "Fm-3m", "property": "electric field gradients and quadrupole couplings", "method": {"name": "r²SCAN", "program": "dft", "known_error": "In our tests on 74 crystals, 83 quadrupole couplings of various elements lay typically 10% from the measured ones, and within 25% four times in five, though small ones can be far off."}, "notes": ["The gradients are for atoms at rest. Vzz is the tensor's principal value of largest size. A coupling is the size of eQVzz/h, for the isotope's tabulated quadrupole moment Q (Stone, IAEA, INDC(NDS)-0833, 2021).", "Spin–orbit coupling is left out, which can move the gradients at and beside Tl, Pa and Ta. In our tests it moved some heavy elements' by next to nothing, and Bi's in Bi₂Se₃ by over half.", "The remaining notes are on the crystal's structure and ground state.", "Few compounds of Pa have been made, so a missing competing phase is likelier than usual.", "Where empty 5f levels set the gap, that in r²SCAN can be far narrower than a hybrid functional's, and we haven't tested it against measurement.", "With spin–orbit coupling a gap in r²SCAN is usually too narrow, so it needn't be nearer the real one than the gap without."], "structure": {"cell": {"a": 8.416}, "sites": [["Tl", "8c", 0.25, 0.25, 0.25], ["Pa", "4a", 0, 0, 0], ["Ta", "4b", 0.5, 0.5, 0.5], ["O", "24e", 0.2618, 0, 0]], "relaxed_in": "r²SCAN", "starting_structure": "a calculated one from the Alexandria database"}, "values": {"sites": {"Tl": {"Vzz_1e21_V_per_m2": 0.0}, "Pa": {"Vzz_1e21_V_per_m2": 0.0}, "Ta": {"Vzz_1e21_V_per_m2": 0.0}, "O": {"Vzz_1e21_V_per_m2": 0.87, "asymmetry": 0.0, "Vzz_axis": "along ⟨100⟩ (along its bonds to Pa and Ta)", "isotope": "17O", "quadrupole_coupling_size_MHz": 0.537, "highest_NQR_line_MHz": 0.161}}}, "ground_state": {"method": "r²SCAN", "program": "dft", "energy_above_hull_meV_per_atom": 29, "magnetic_order": "none"}, "notes_on_the_results": {"notes": ["Among the atoms of O, Vzz lies along 3 different directions.", "By Löwdin's projections, O's p orbital along the axis of Vzz holds 1.59 electrons, and the two across it 1.64 each on average. These counts move charge from anions to cations, so they compare only between sites with like neighbours, and to about 0.03 electron. In our tests an imbalance of under 0.2 electron followed the gradient poorly."]}, "run_times": {"this_property": ["r²SCAN single point with electric field gradients (10 atoms, 7×7×7 k-mesh): 11 s on 4 vCPUs (Intel Xeon).", "r²SCAN single point (10 atoms, 7×7×7 k-mesh): 9 s on 4 vCPUs (Intel Xeon).", "Together these used 80 vCPU-seconds."]}}